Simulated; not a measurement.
{"formula": "Ba2SrLaO4", "space_group": "P2/m", "property": "Bader charges", "method": {"name": "r²SCAN, with Bader's analysis of the density", "program": "our DFT code", "known_error": "In our tests on over 100 crystals, our DFT code's and VASP's mean charges of an element differed by 0.01 e in the median, and by about 0.3 e at most, in perchlorates, where our DFT code's match a calculation with all the electrons."}, "notes": ["Sites are numbered by element in the order of the structure's list, and are given only where an element's atoms differ by 0.05 e or more.", "A Bader charge is not an oxidation state: in a salt it's usually smaller, and in an alloy it also counts how the atoms share the space.", "Our own script averages the atoms' charges, and gives any maximum of the density on a bond between two like atoms of a non-metal or metalloid to those atoms.", "Electrons between the atoms, as in an electride, count as an atom's unless the density has a maximum there."], "structure": {"cell": {"a": 6.453, "b": 3.745, "c": 6.625, "beta": 108.87}, "sites": [["Ba", "1a", 0, 0, 0], ["Ba", "1e", 0.5, 0.5, 0], ["Sr", "1f", 0, 0.5, 0.5], ["La", "1g", 0.5, 0, 0.5], ["O", "2m", 0.2507, 0, 0.7188], ["O", "2n", 0.2703, 0.5, 0.2861]], "relaxed_in": "r²SCAN", "starting_structure": "a calculated one from the Alexandria database"}, "values": {"mean_charges_e": {"Ba": 1.26, "Sr": 1.5, "La": 1.92, "O": -1.49}, "charges_of_unlike_sites_e": {"Ba1": 1.23, "Ba2": 1.3}, "mean_basin_volumes_Å3": {"Ba": 25.3, "Sr": 17.2, "La": 19.9, "O": 16.0}}, "ground_state": {"method": "r²SCAN", "program": "our DFT code", "energy_above_hull_meV_per_atom": 41, "magnetic_order": "none"}, "run_times": {"this_property": ["Our DFT code, r²SCAN single point with Bader charges (8 atoms, 616 k-points): 16 s on 16 vCPUs (Intel Xeon)."]}}